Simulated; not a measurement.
{"title": "Mg dissolved in ScAl", "series": ["Guests in ScAl, on the Al site", "Guests in ScAl, on the Sc site", "Mg in intermetallic compounds, on a host atom's site"], "method": "Plane-wave PAW DFT in our DFT code, in a neutral periodic cell of the ideal crystal, of fixed size, at 0 K, with no zero-point energy or spin–orbit coupling. The learned potential PET-OMat-S 1.0 proposed starting structures, and gives none of the values. r²SCAN relaxed them with quicker settings: a 2×2×2 k-mesh, a smearing of 0.2 eV, coarser grids, larger cores for a host's late metals, and plane waves that fade out around 390 eV. r²SCAN's energies are single points at those structures, on a 5×5×5 mesh (interpolated from a coarser one) with that cutoff at 390 eV and a search for lower electronic and magnetic states, and are extrapolated from a smearing of 0.1 eV to none. PBEsol, RPBE and optB86b-vdW gave single points on the coarse mesh, with spin only where r²SCAN has moments and with those structures stretched to each one's own lattice, and take r²SCAN's correction for the mesh.", "definitions": "A solution energy is that of putting one guest atom in the crystal, and is positive where that costs energy. The guest comes from hexagonal close-packed Mg. A removed host atom goes to a reservoir at either of two limits. Each is where the host meets that pure element (hexagonal close-packed Sc; face-centred cubic Al) or, if that comes first, where the other element's vacancies cost nothing. Each method has its own limits, which are named as in r²SCAN. These are outer bounds, which ignore antisites, the host's other compounds and any that the guest would form. A relaxation volume is by how much the defect would swell a free crystal, from the cell's pressure. The strain energy is roughly what that swelling would take off the solution energy, and hasn't been taken off. A route's highest saddle includes the making of any vacancy, and so is its activation energy in equilibrium, along its easiest direction. Routes and sites that aren't listed aren't compared, and may be lower.", "known_errors": "These solution energies haven't been checked against measurements. In compounds, activation energies were on average 51% off the measured ones, and 9 of 10 were too high. That misses our mark for the values. In tests, a final mesh 1.6 times as dense moved 9 solution energies by 0.03 eV on average (0.9% of their size, and 0.06 eV at most). Cells of twice the size moved 15 solution energies by 0.05 eV on average (1.4% of their size, and 0.19 eV at most). VASP in our DFT code's place moved 9 solution energies by 0.01 eV on average (0.3% of their size, and 0.03 eV at most).", "doubts": ["Some of these results are doubtful; see the notes after them."], "host": {"name": "ScAl", "structure": "CsCl type", "space_group": "Pm-3m (221)", "r²SCAN lattice constants, Å": [3.371, 3.371, 3.371], "r²SCAN bulk modulus, GPa": 81, "supercell": "108 sites, at least 14.3 Å from their images", "formation energy, eV per atom": {"r²SCAN": -0.49, "PBEsol": -0.47, "RPBE": -0.43, "optB86b-vdW": -0.48}, "r²SCAN mean Bader charges, e": {"Sc": 1.28, "Al": -1.28}, "r²SCAN chemical potentials, in eV from the pure elements'": {"Sc-rich": {"Sc": 0.0, "Al": -0.98}, "Al-rich": {"Sc": -0.98, "Al": 0.0}}}, "sites": {"on the Sc site": {"solution energy, eV": {"against pure Sc": {"r²SCAN": 0.91, "PBEsol": 0.89, "RPBE": 0.81, "optB86b-vdW": 0.87}, "Sc-rich": {"r²SCAN": 0.91, "PBEsol": 0.89, "RPBE": 0.81, "optB86b-vdW": 0.87}, "Al-rich": {"r²SCAN": -0.08, "PBEsol": -0.05, "RPBE": -0.05, "optB86b-vdW": -0.08}}, "agreement": "r²SCAN, PBEsol, RPBE and optB86b-vdW put its value against pure Sc from 0.81 to 0.91 eV, a spread of 11% of r²SCAN's value.", "in r²SCAN": {"guest's nearest atoms' distances, Å": {"Al": [2.91, 2.91, 2.91, 2.91, 2.91, 2.91, 2.91, 2.91], "Sc": [3.33, 3.33, 3.33, 3.33, 3.33, 3.33]}, "guest's Bader charge, e": 1.53, "guest's Bader volume, Å³": 6.3, "guest's moment, μB": 0.0, "relaxation volume, Å³": -1.4, "those distances in the perfect crystal, Å": {"Al": [2.92, 2.92, 2.92, 2.92, 2.92, 2.92, 2.92, 2.92], "Sc": [3.37, 3.37, 3.37, 3.37, 3.37, 3.37]}, "guest's distance from the site, Å": 0.0, "largest move of a host atom, Å": 0.04, "strain energy of the fixed cell, eV": 0.0, "atoms around the guest (x y z from it, Å)": "Al 1.68 1.68 -1.68; Al -1.68 1.68 -1.68; Al -1.68 1.68 1.68; Al 1.68 -1.68 -1.68; Al 1.68 1.68 1.68; Al 1.68 -1.68 1.68; Al -1.68 -1.68 1.68; Al -1.68 -1.68 -1.68; Sc 0.00 -3.33 0.00; Sc -3.33 0.00 0.00; Sc 0.00 0.00 3.33; Sc 0.00 3.33 0.00; Sc 0.00 0.00 -3.33; Sc 3.33 0.00 0.00"}}, "on the Al site": {"solution energy, eV": {"against pure Al": {"r²SCAN": 0.55, "PBEsol": 0.59, "RPBE": 0.51, "optB86b-vdW": 0.58}, "Sc-rich": {"r²SCAN": -0.43, "PBEsol": -0.34, "RPBE": -0.36, "optB86b-vdW": -0.37}, "Al-rich": {"r²SCAN": 0.55, "PBEsol": 0.59, "RPBE": 0.51, "optB86b-vdW": 0.58}}, "agreement": "r²SCAN, PBEsol, RPBE and optB86b-vdW put its value against pure Al from 0.51 to 0.59 eV, a spread of 15% of r²SCAN's value.", "in r²SCAN": {"guest's nearest atoms' distances, Å": {"Sc": [2.96, 2.96, 2.96, 2.96, 2.96, 2.96, 2.96, 2.96], "Al": [3.32, 3.32, 3.33, 3.33, 3.33, 3.33]}, "guest's Bader charge, e": 1.34, "guest's Bader volume, Å³": 7.3, "guest's moment, μB": 0.0, "relaxation volume, Å³": 6.1, "those distances in the perfect crystal, Å": {"Sc": [2.92, 2.92, 2.92, 2.92, 2.92, 2.92, 2.92, 2.92], "Al": [3.37, 3.37, 3.37, 3.37, 3.37, 3.37]}, "guest's distance from the site, Å": 0.0, "largest move of a host atom, Å": 0.05, "strain energy of the fixed cell, eV": 0.0, "atoms around the guest (x y z from it, Å)": "Sc -1.71 1.71 1.71; Sc 1.71 -1.71 -1.71; Sc 1.71 1.71 -1.71; Sc -1.71 1.71 -1.71; Sc -1.71 -1.71 1.71; Sc -1.71 -1.71 -1.71; Sc 1.71 -1.71 1.71; Sc 1.71 1.71 1.71; Al 0.00 0.00 -3.32; Al 0.00 0.00 3.32; Al 0.00 3.33 0.00; Al -3.33 0.00 0.00; Al 0.00 -3.33 0.00; Al 3.33 0.00 0.00"}}}, "compared": {"Sc-rich": {"lowest of these sites": {"r²SCAN": "Al site", "PBEsol": "Al site", "RPBE": "Al site", "optB86b-vdW": "Al site"}, "each route's highest saddle over the guest on its lowest site, eV": {"by Sc vacancies": {"r²SCAN": 4.17, "PBEsol": 4.13, "RPBE": 3.56, "optB86b-vdW": 3.89}, "by Al vacancies": {"PBEsol": 3.31, "RPBE": 2.91, "optB86b-vdW": 3.12}}, "lowest of these routes": {"r²SCAN": "by Al vacancies", "PBEsol": "by Al vacancies", "RPBE": "by Al vacancies", "optB86b-vdW": "by Al vacancies"}}, "Al-rich": {"lowest of these sites": {"r²SCAN": "Sc site", "PBEsol": "Sc site", "RPBE": "Sc site", "optB86b-vdW": "Sc site"}, "each route's highest saddle over the guest on its lowest site, eV": {"by Sc vacancies": {"r²SCAN": 1.85, "PBEsol": 1.96, "RPBE": 1.52, "optB86b-vdW": 1.7}, "by Al vacancies": {"PBEsol": 4.88, "RPBE": 4.33, "optB86b-vdW": 4.73}}, "lowest of these routes": {"r²SCAN": "by Sc vacancies", "PBEsol": "by Sc vacancies", "RPBE": "by Sc vacancies", "optB86b-vdW": "by Sc vacancies"}}}, "notes_on_the_results": {"doubts": ["The route by Sc vacancies has doubts, which its own record lists.", "The route by Al vacancies has doubts, which its own record lists."]}, "run_times": ["r²SCAN relaxation of the perfect supercell, in our DFT code (108 atoms): 83 s on 16 vCPUs (AMD EPYC).", "r²SCAN single points at the full cutoff, on the fine mesh with a search for lower electronic states, and on the coarse mesh, in our DFT code, 3 runs (108 atoms): 26 to 41 s each on one H100.", "single points in PBEsol, RPBE, optB86b-vdW, in our DFT code, 3 runs (108 atoms): 10 to 13 s each on one H100.", "relaxations of a reference crystal or molecule in each functional, in our DFT code, 8 runs (1 to 2 atoms): 5 to 22 s each on 8 vCPUs (AMD EPYC, Intel Xeon).", "a search for single sites' forms with the learned potential PET-OMat-S 1.0, which only proposes structures, 2 runs (108 atoms): 38 to 39 s each on 4 vCPUs (AMD EPYC).", "r²SCAN relaxations of one site, in our DFT code, 2 runs (108 atoms): 79 to 105 s each on 8 vCPUs (AMD EPYC 9755)."]}